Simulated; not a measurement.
{"reaction": "W(NtBu)2(OtBu)2 → W(NtBu)2(OtBu) + OtBu", "what": "Loss of OtBu from bis(tert-butoxo)bis(tert-butylimido)tungsten as a radical, in the gas", "ligands": {"NtBu": "tert-butylimido", "OtBu": "tert-butoxo"}, "about": "Each species is calculated as one uncharged molecule in vacuum, in its lowest form found, whatever its form in a real solid, liquid or vapour. Molecules are chosen to fill series, and some have never been made.", "series": ["Loss of X from W(NtBu)2X2 as a radical, in the gas"], "method": {"program": "The DFT code, in Gaussian basis sets, with all electrons and scalar relativity (X2C).", "structures": "Shapes, conformers and spins were searched with the learned potential OrbMol-v2. The lowest few of each spin were then relaxed in PBE0-D3(BJ), which also gave the harmonic vibrations. That used x2c-TZVPPall on C and H, and the energies' basis on other atoms.", "energies": "Single points on those structures, each with a search for lower electronic states, in x2c-TZVPPall (quadruple zeta from K on) with added diffuse functions, and with no counterpoise correction. Open shells are unrestricted, and so is a singlet where that lowers it. Each species has the spin that is lowest in ωB97M-V, which is the main method. ωB97M(2) is a double hybrid. Its second-order term can fail badly for a partly filled d shell, above all in the first row.", "thermal_terms": "An ideal gas at 1 bar, of rigid rotors with PBE0-D3(BJ)'s unscaled harmonic vibrations. The entropy of modes under about 100 cm⁻¹ is damped by Grimme's formula. Only one conformer counts, so entropies and free energies of floppy molecules are rough. All the methods share these terms, and the spin–orbit shift.", "charges_and_bond_orders": "Intrinsic charges and spin populations come from the DFT code's own form of intrinsic atomic orbitals, and bond orders are Wiberg–Mayer indices in similar orbitals.", "spin_orbit_coupling": "Its shift is that of self-consistent two-component PBE0, in a triple-zeta basis with spin–orbit core potentials on heavy atoms. A light degenerate radical has its first-order lowering instead, and a free F, Cl or Br atom has its hydride's shift plus that lowering (an atom's from the DFT code's built-in PBE atom)."}, "check_against_measurements": "This reaction counts as unchecked, as the check had too few cases like it. On 30 measured transition metals' bond enthalpies (nearly all to F, Cl or methyl, and none of them to Zr or Hf), ωB97M-V is off by a mean of 18 kJ/mol (4.8%), and passes the marks that were set beforehand.", "check_of_the_search": "Of 139 random reactions that were searched again, with 2.5 times the effort and other random starts, 0 of 263 species and 2 of 32 saddles came out over 4 kJ/mol lower. The largest fall in a barrier was 41 kJ/mol (13%). The reaction enthalpies moved by a mean of 0.1 kJ/mol (0.04%). That leaves out 1 whose repeat hadn't ended.", "products_less_reactants": {"enthalpy_at_298_K_kJ_per_mol": {"ωB97M-V": 429.0, "PBE0-D3(BJ)": 424.0, "r²SCAN-D4": 423.6, "ωB97M(2)": 441.1}, "agreement": "The 4 values agree on its sign. They span 18 kJ/mol, or 4% of ωB97M-V's.", "its_parts_kJ_per_mol": {"ωB97M-V electronic energy": 439.9, "spin–orbit shift": -1.7, "PBE0-D3(BJ) zero-point energy": -10.8, "heating to 298 K": 1.6}, "PBE0-D3(BJ)_entropy_at_298_K_J_per_mol_K": 227, "ωB97M-V_Gibbs_energy_at_1_bar_kJ_per_mol": {"298 K": 361, "500 K": 313, "700 K": 265}, "D3(BJ)_dispersion's_part_of_PBE0's_value_kJ_per_mol": 32.4}, "the_broken_bond_in_PBE0-D3(BJ)": {"ligand": "OtBu", "distances_Å": {"W–O": 1.881}, "bond_order": 0.85, "relaxed_force_constant_N_per_m": 398, "ligand's_intrinsic_charge_e": -0.36, "ligand's_Bader_charge_e": -0.57, "electronic_energy_to_part_the_unrelaxed_fragments_kJ_per_mol": 459, "their_relaxation_afterwards_kJ_per_mol": {"the rest": -19, "the ligand": -5}}, "ceilings_on_the_rate": {"method": "A rough ceiling, as no path was searched: the equilibrium constant, times the rate at which the two products would rejoin if every collision of hard spheres 5 Å across did so, and at most kT/h. A barrier to rejoining, a change of spin or the need to line up makes the real rate lower, perhaps by powers of ten. It's the forward rate alone, in the high-pressure limit, so a small molecule at a reactor's pressure can be far slower, and a surface far faster. The rates aren't checked against measurements, and an error of 10 kJ/mol changes one 8-fold at 300 °C. The methods share their entropies, whose error can be tenfold too, and isn't in the spread.", "200 °C": {"log10_of_the_rate_per_s": {"ωB97M-V": -25.6, "PBE0-D3(BJ)": -25.0, "r²SCAN-D4": -25.0, "ωB97M(2)": -26.9}, "spread_across_methods_in_powers_of_ten": 1.9, "in_ωB97M-V": {"set_by": "the products' parting", "ΔH_kJ_per_mol": 427, "log10_of_the_prefactor_of_exp(−ΔH/RT)_per_s": 21.6}}, "300 °C": {"log10_of_the_rate_per_s": {"ωB97M-V": -17.3, "PBE0-D3(BJ)": -16.8, "r²SCAN-D4": -16.8, "ωB97M(2)": -18.4}, "spread_across_methods_in_powers_of_ten": 1.6, "in_ωB97M-V": {"set_by": "the products' parting", "ΔH_kJ_per_mol": 426, "log10_of_the_prefactor_of_exp(−ΔH/RT)_per_s": 21.6}}, "400 °C": {"log10_of_the_rate_per_s": {"ωB97M-V": -11.5, "PBE0-D3(BJ)": -11.1, "r²SCAN-D4": -11.0, "ωB97M(2)": -12.4}, "spread_across_methods_in_powers_of_ten": 1.4, "in_ωB97M-V": {"set_by": "the products' parting", "ΔH_kJ_per_mol": 425, "log10_of_the_prefactor_of_exp(−ΔH/RT)_per_s": 21.5}}}, "species": [{"species": "W(NtBu)2(OtBu)2", "name": "bis(tert-butoxo)bis(tert-butylimido)tungsten", "formula": "C16H36N2O2W", "spin": "singlet", "starts_relaxed": {"by the learned potential": 48, "by DFT, until clearly higher": 2}, "in_PBE0-D3(BJ)": {"bonds_to_the_centre": [{"ligand": "NtBu", "count": 2, "distances_Å": {"W–N": 1.749}, "bond_order": 1.81, "relaxed_force_constant_N_per_m": 747, "ligand's_intrinsic_charge_e": -0.45}, {"ligand": "OtBu", "count": 2, "distances_Å": {"W–O": 1.881}, "bond_order": 0.85, "relaxed_force_constant_N_per_m": 398, "ligand's_intrinsic_charge_e": -0.36}], "angles_degrees": {"N–W–N": [110], "N–W–O": [109], "O–W–O": [110]}, "centre's_charge_e": {"intrinsic": 1.63, "Bader": 2.71}, "dipole_moment_D": 0.86, "highest_filled_level_eV": -6.2, "orbital_gap_eV": 5.92, "zero_point_energy_kJ_per_mol": 1325.6, "entropy_at_298_K_J_per_mol_K": 757, "strongest_harmonic_infrared_bands_[cm⁻¹,km/mol]": [[1010, 599], [1209, 389], [1311, 464], [3048, 216], [3135, 426]], "atoms_Å": "W 0.000 0.000 0.000; C 0.745 -3.436 -1.747; C -0.547 -2.626 -1.648; C -1.150 -2.437 -3.039; C -1.545 -3.349 -0.745; N -0.258 -1.336 -1.098; H 0.550 -4.423 -2.170; H 1.192 -3.563 -0.759; H 1.468 -2.925 -2.386; H -0.449 -1.908 -3.687; H -2.065 -1.848 -2.976; H -1.385 -3.402 -3.495; H -1.796 -4.330 -1.154; H -2.463 -2.765 -0.653; H -1.126 -3.485 0.252; C 0.970 -0.600 3.899; C 0.315 -1.423 2.790; C 1.210 -2.607 2.428; C -1.051 -1.926 3.254; N 0.148 -0.586 1.641; H 1.116 -1.205 4.797; H 1.940 -0.226 3.568; H 0.345 0.257 4.154; H 1.368 -3.252 3.295; H 0.754 -3.198 1.633; H 2.181 -2.253 2.076; H -1.533 -2.502 2.463; H -1.700 -1.087 3.511; H -0.948 -2.563 4.136; C 2.468 0.408 -2.646; C 2.792 0.663 -1.183; C 3.635 1.916 -1.022; C 3.486 -0.539 -0.562; O 1.581 0.902 -0.474; H 1.798 -0.448 -2.739; H 1.976 1.279 -3.081; H 3.378 0.204 -3.213; H 4.586 1.811 -1.548; H 3.107 2.780 -1.428; H 3.839 2.101 0.033; H 2.864 -1.430 -0.665; H 3.666 -0.362 0.500; H 4.444 -0.728 -1.050; C -2.347 1.973 1.969; C -2.676 1.464 0.576; C -3.507 0.192 0.642; C -3.386 2.531 -0.240; O -1.463 1.177 -0.112; H -3.260 2.185 2.528; H -1.768 1.226 2.514; H -1.757 2.888 1.908; H -3.690 -0.190 -0.363; H -4.468 0.382 1.124; H -2.979 -0.574 1.213; H -2.761 3.421 -0.321; H -3.593 2.162 -1.245; H -4.331 2.811 0.231"}}, {"species": "W(NtBu)2(OtBu)", "name": "(tert-butoxo)bis(tert-butylimido)tungsten", "formula": "C12H27N2OW", "spin": "doublet", "⟨S²⟩_in_ωB97M-V": 0.758, "starts_relaxed": {"by the learned potential": 48, "by DFT, until clearly higher": 2}, "in_PBE0-D3(BJ)": {"bonds_to_the_centre": [{"ligand": "NtBu", "count": 2, "distances_Å": {"W–N": 1.749}, "bond_order": 1.88, "relaxed_force_constant_N_per_m": 743, "ligand's_intrinsic_charge_e": -0.44}, {"ligand": "OtBu", "count": 1, "distances_Å": {"W–O": 1.881}, "bond_order": 0.86, "relaxed_force_constant_N_per_m": 392, "ligand's_intrinsic_charge_e": -0.38}], "angles_degrees": {"N–W–N": [114], "N–W–O": [118]}, "centre's_charge_e": {"intrinsic": 1.26, "Bader": 2.15}, "centre's_intrinsic_spin_population": 1.11, "dipole_moment_D": 1.41, "highest_filled_level_eV": -5.95, "orbital_gap_eV": 3.79, "zero_point_energy_kJ_per_mol": 993.7, "entropy_at_298_K_J_per_mol_K": 662, "strongest_harmonic_infrared_bands_[cm⁻¹,km/mol]": [[1021, 377], [1211, 227], [1306, 423], [3047, 186], [3134, 267]], "atoms_Å": "W 0.000 0.000 0.000; C 3.331 -1.883 -0.494; C 2.078 -1.915 -1.368; C 2.450 -1.645 -2.825; C 1.388 -3.271 -1.245; N 1.198 -0.874 -0.928; H 3.068 -2.056 0.551; H 3.823 -0.912 -0.569; H 4.037 -2.655 -0.808; H 1.556 -1.642 -3.450; H 2.936 -0.672 -2.919; H 3.131 -2.413 -3.195; H 1.121 -3.464 -0.205; H 0.474 -3.286 -1.840; H 2.044 -4.073 -1.591; C -2.029 -3.132 1.209; C -1.392 -1.999 2.012; C -0.209 -2.531 2.819; C -2.426 -1.379 2.952; N -0.915 -0.995 1.112; H -2.410 -3.910 1.874; H -1.297 -3.576 0.533; H -2.858 -2.750 0.610; H 0.538 -2.967 2.155; H 0.262 -1.722 3.381; H -0.540 -3.297 3.524; H -1.978 -0.564 3.522; H -2.811 -2.125 3.651; H -3.263 -0.976 2.380; C 2.042 2.828 -0.877; C 1.431 2.736 0.512; C 0.811 4.059 0.926; C 2.467 2.279 1.528; O 0.382 1.774 0.497; H 2.433 1.855 -1.182; H 2.858 3.552 -0.893; H 1.288 3.140 -1.602; H 0.353 3.969 1.913; H 0.039 4.354 0.214; H 1.567 4.845 0.962; H 3.279 3.004 1.603; H 2.888 1.317 1.228; H 2.009 2.165 2.511"}}, {"species": "OtBu", "name": "tert-butoxyl radical", "formula": "C4H9O", "smiles": "CC(C)(C)[O]", "spin": "doublet", "⟨S²⟩_in_ωB97M-V": 0.754}], "run_times": ["search over shapes, conformers and spins, with the learned potential OrbMol-v2, 3 runs (14 to 57 atoms): 17 to 1,084 s each on 4 vCPUs (AMD EPYC, Intel Xeon).", "PBE0-D3(BJ) relaxations and vibrations, in the DFT code (57 atoms): 1,154 s on 32 vCPUs (AMD EPYC).", "single points in four functionals, with PBE0's charges and bond orders, in the DFT code (57 atoms): 411 s on 32 vCPUs (AMD EPYC).", "PBE0-D3(BJ) relaxations and vibrations, in the DFT code (43 atoms): 4,493 s on 16 vCPUs (AMD EPYC).", "single points in four functionals, with PBE0's charges and bond orders, in the DFT code (43 atoms): 517 s on 16 vCPUs (AMD EPYC).", "PBE0-D3(BJ) relaxations and vibrations, in the DFT code (14 atoms): 50 s on 4 vCPUs (AMD EPYC).", "single points in four functionals, with PBE0's charges and bond orders, in the DFT code (14 atoms): 85 s on 4 vCPUs (AMD EPYC).", "PBE0 single points without and with spin–orbit coupling, in the DFT code, 2 runs (43 to 57 atoms): 85 to 173 s each on 16 vCPUs (AMD EPYC).", "PBE0 single points without and with spin–orbit coupling, in the DFT code (14 atoms): 50 s on 4 vCPUs (AMD EPYC).", "PBE0-D3(BJ) single points of the two unrelaxed fragments, in the DFT code (43 atoms): 85 s on 16 vCPUs (Intel Xeon)."]}